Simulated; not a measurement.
{"title": "AlCH₃(g) → AlCH₃*, on GaN(11-20)", "sort": "adsorption of a growth species", "process": "epitaxy on GaN from the vapour, or its doping, pretreatment or contamination", "equation": "AlCH₃(g) → AlCH₃*", "surface": "GaN(11-20): the unreconstructed a-plane. It is clean. In the equation, * marks a group on the surface.", "molecules": ["monomethylaluminium"], "series": [{"series": "adsorption of a growth species, as the reaction changes (crystal: GaN; face: (11-20); cover: none)", "what_changes": "the reaction", "here": "AlCH₃(g) → AlCH₃*"}, {"series": "adsorption of a growth species, as the face changes (reaction: AlCH₃(g) → AlCH₃*; crystal: GaN; cover: none)", "what_changes": "the face", "here": "(11-20)"}, {"series": "adsorption of a growth species, as the crystal changes (reaction: AlCH₃(g) → AlCH₃*; face: (11-20); cover: none)", "what_changes": "the crystal", "here": "GaN"}], "method": {"slab": "The slab has 5 atomic layers, and was built at the bulk's r²SCAN+rVV10 lattice constants. Its lowest layer is held, as is the underside's ending of H. The top's reconstruction and cover were chosen, and weren't tested against others. For this record DFT relaxed all but the 32 held atoms of the slab's 96 (Ga₄₀N₄₀H₁₆), in a periodic cell of 11.01 by 10.35 Å at 90° (1.14 nm²) that is 25 Å high. Any DFT that went into making the slab beforehand, as for its lattice constants, was done in our DFT code, another plane-wave PAW code.", "dft": "Plane-wave PAW DFT in VASP 6.6.1, with a cutoff of 500 eV, a 2×2 mesh of k-points shifted from Γ by 0.5 and 0.5 of a step, Gaussian smearing of 0.02 eV and a dipole correction. Each gas is one molecule in a box, at the same cutoff. The PAW datasets are VASP's Al, C_GW_new, Ga_d, H_GW and N_GW_new, whose projectors are applied in real space on slabs. Structures were converged on r²SCAN+rVV10's own forces, to 0.03 eV/Å unless a doubt says otherwise, by our optimiser, in which a learned potential only chooses the next point. Each energy is then a single point from a fresh start, with its total moment held at a whole number. Where a closed shell on a slab had orbitals that polarise easily, or a narrow gap, a start with opposed moments was tried too, and a triplet if that won, if the gap was narrow or, in r²SCAN+rVV10, if one atom had filled and empty levels close together. A molecule with a small gap was tried at other total moments. Other methods began from r²SCAN+rVV10's moments, and on a slab kept an open shell's total. The lowest state is given, and that search can miss a lower one. The values in HSE06-D3(BJ), rev-vdW-DF2 and RPBE are such single points on r²SCAN+rVV10's structures, and not those methods' own minima or saddles. RPBE has no dispersion term, so can put a state that dispersion binds, as it does a large adsorbed molecule, far too high. Short launches in RPBE start each run, seed its spins, and print the charges of r²SCAN+rVV10's orbitals, which they then hold still. Their energies and forces, of which VASP can warn, aren't used.", "search": "Where a state's sites or forms were searched, that was done with the potential PET-MAD (PET-MAD-S 1.6, learned from r²SCAN without spin), with D3(BJ) added. DFT relaxed the lowest few, and its lowest is given, passing over any that were seen to have split or swapped atoms. A lower form may exist."}, "known_errors": ["This sort of step hasn't been checked against measurements. Where 17 of our saddles' energies from the gas were set against experiments, mostly for small molecules on silicon and metals, r²SCAN+rVV10 was off by 0.38 eV on average (70% of their mean size), and too low in 16. On the same structures the error was 0.30 eV (55%) in rev-vdW-DF2, 0.28 eV (51%) in RPBE. These checks, and any counts of repeated searches, are from calculations in our DFT code, another code. On our DFT code's structures for 81 cases, VASP's barriers and energies differed from that code's by a mean 0.016 eV in r²SCAN+rVV10 (1.4% of their mean size), by 0.009 eV or less in HSE06-D3(BJ) and RPBE (under 1%), and by 0.031 eV in rev-vdW-DF2 (3%). In the 38 quickest of 64 cases that were repeated whole, r²SCAN+rVV10's values differed by a median 0.013 eV (1%). But three of those searches ended with another path or site, and had values up to fourfold, or 1.5 eV, apart.", "In our DFT code, a finer k-mesh moved barriers and reaction energies by under 0.01 eV on average (under 1%), and by 0.17 eV at most.", "Energies are electronic ones, extrapolated to no smearing, with no zero-point, thermal or entropy terms and no spin–orbit coupling. They hold for this slab and coverage, and the slab's size wasn't varied for this case."], "values": [{"quantity": "adsorption energy", "definition": "The energy with the molecule in the lowest place that was found, less that of the surface and the molecule apart, so it's negative where it binds. No path from the gas was calculated.", "eV": {"r²SCAN+rVV10": -3.14, "HSE06-D3(BJ)": -3.08, "rev-vdW-DF2": -2.72, "RPBE": -1.86}, "agreement": "The slab's 3 methods with dispersion agree on the sign, and span 0.42 eV, or 13% of r²SCAN+rVV10's value. RPBE, without dispersion, has the same sign as r²SCAN+rVV10."}], "notes": ["HSE06-D3(BJ)'s exact exchange is on VASP's coarser grid (PRECFOCK = Fast). "], "states": {"about": "All of these are r²SCAN+rVV10's, unless a key names another method. An atom's number is its place in the cell, and a bonded neighbour is any atom within about 1.3 times the sum of the covalent radii, which at a saddle can be a mere contact. A slab's gap and edges are those of the whole thin slab at its k-points, surface states and underside included, so they aren't the material's own. Those points omit Γ, so they can overstate even the slab's gap, and serve only to compare states. Where a molecule has no bound empty level, its LUMO is a state of its box. The dipole is the whole cell's, and is positive where its positive end is on top. Bader's charges are from VASP's smooth valence density, in basins that critic2 found, and in tests lay up to 0.23 e from those of our DFT code (about 6% of Si's, and 10% of H's). ", "each": [{"state": "the surface", "formula": "Ga₄₀N₄₀H₁₆", "forms_relaxed_by_dft": 1, "gap_eV": {"r²SCAN+rVV10": 3.08, "HSE06-D3(BJ)": 3.94}, "band_edges_from_the_vacuum_eV": {"r²SCAN+rVV10": {"highest_filled": -6.2, "lowest_empty": -3.12}, "HSE06-D3(BJ)": {"highest_filled": -6.65, "lowest_empty": -2.7}}, "dipole_e_Å": 0.04}, {"state": "AlCH₃ in the gas", "formula": "AlCH₃", "bonded_neighbours_Å": {"Al1": "C2 1.98", "C2": "H3 1.10, H5 1.10, H4 1.10, Al1 1.98"}, "bader_charges_e": {"Al1": 0.78, "C2": -0.66}, "homo_lumo_gap_eV": {"r²SCAN+rVV10": 2.9, "HSE06-D3(BJ)": 3.47}}, {"state": "AlCH₃ on the surface", "formula": "AlGa₄₀CH₁₉N₄₀", "forms_relaxed_by_dft": 8, "bonded_neighbours_Å": {"Al97": "N8 1.88, C98 2.10, Ga10 2.54", "C98": "H100 1.10, H101 1.10, H99 1.11, Al97 2.10, Ga6 2.21"}, "bader_charges_e": {"Al97": 1.48, "C98": -0.81}, "gap_eV": {"r²SCAN+rVV10": 2.53, "HSE06-D3(BJ)": 3.26}, "band_edges_from_the_vacuum_eV": {"r²SCAN+rVV10": {"highest_filled": -5.07, "lowest_empty": -2.55}, "HSE06-D3(BJ)": {"highest_filled": -5.41, "lowest_empty": -2.16}}, "dipole_e_Å": 0.39, "positions_Å": "Ga6 10.18 2.57 13.61; N8 10.00 4.54 13.66; Ga10 6.42 5.26 13.80; Al97 8.52 4.21 14.77; C98 9.08 2.33 15.51; H99 9.40 1.30 15.27; H100 9.66 2.60 16.40; H101 8.03 2.16 15.77"}]}, "run_times": ["relaxations with the learned potential PET-MAD and D3(BJ) (101 atoms): 144 s on 8 vCPUs (AMD EPYC).", "r²SCAN+rVV10 relaxation in VASP, with the learned potential PET-MAD choosing the steps, 9 runs (96 to 101 atoms): 616 to 4,932 s each on 32 vCPUs (AMD EPYC, Intel Xeon).", "r²SCAN+rVV10 single point in VASP, after a rough start in RPBE, 9 runs (96 to 101 atoms): 451 to 855 s each on 32 vCPUs (AMD EPYC, Intel Xeon).", "rev-vdW-DF2 single point in VASP, after a rough start in RPBE, 2 runs (96 to 101 atoms): 269 to 354 s each on 32 vCPUs (AMD EPYC, Intel Xeon).", "RPBE single point in VASP, after a rough start in RPBE, 2 runs (96 to 101 atoms): 279 to 442 s each on 32 vCPUs (AMD EPYC, Intel Xeon).", "HSE06-D3(BJ) single point in VASP, after a rough start in RPBE, 2 runs (96 to 101 atoms): 2,922 to 5,396 s each on 32 vCPUs (AMD EPYC, Intel Xeon).", "r²SCAN+rVV10 relaxation of a molecule in VASP, with the learned potential PET-MAD choosing the steps (5 atoms): 124 s on 8 vCPUs (AMD EPYC).", "r²SCAN+rVV10 single point of a molecule in VASP, after a rough start in RPBE (5 atoms): 169 s on 8 vCPUs (AMD EPYC).", "rev-vdW-DF2 single point of a molecule in VASP, after a rough start in RPBE (5 atoms): 122 s on 8 vCPUs (Intel Xeon).", "RPBE single point of a molecule in VASP, after a rough start in RPBE (5 atoms): 47 s on 8 vCPUs (Intel Xeon).", "HSE06-D3(BJ) single point of a molecule in VASP, after a rough start in RPBE (5 atoms): 81 s on 8 vCPUs (AMD EPYC)."]}